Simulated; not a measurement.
{"series": "The ions of M(SiMe3)(OMe)3, in the gas", "what_changes": "the central atom, M", "about": "These values are gathered from the members' own records, and the series may have further members that aren't given here. A pair of members is compared in the methods that have both. The methods disagree on it if two put it in opposite orders, each by more than any stated margin, and it's otherwise too close to tell if one is within that margin. Signs are counted likewise. A percentage is null where the mean size is within the margin. Agreement between methods doesn't show that they're right.", "quantities": [{"quantity": "the vertical ionisation energy, in eV", "methods_and_checks": ["Single points in PySCF, in a triple-zeta basis with diffuse functions (quadruple zeta for CCSD(T)), on ωB97X-D3(BJ) structures, with a shared spin–orbit shift and, unless the value is vertical, zero-point energy. A member may never have been made. The check that follows covers only the members that are marked as within it. On 24 measured vertical ionisation energies of transition metals' compounds (d⁰ and d¹⁰ halides and oxides, metallocenes and two carbonyls), ωB97M-V is off by a mean of 0.22 eV (2.3%), which passes the limit of 5% that was set beforehand, as do its trends."], "members": [{"member": "Ti(SiMe3)(OMe)3", "ωB97M-V": 7.65, "PBE0-D3(BJ)": 7.38, "r²SCAN-D4": 7.19, "B2GP-PLYP-D3(BJ)": 7.45}, {"member": "Zr(SiMe3)(OMe)3", "ωB97M-V": 7.54, "PBE0-D3(BJ)": 7.3, "r²SCAN-D4": 7.14, "B2GP-PLYP-D3(BJ)": 7.37}, {"member": "Hf(SiMe3)(OMe)3", "ωB97M-V": 7.75, "PBE0-D3(BJ)": 7.51, "r²SCAN-D4": 7.37, "B2GP-PLYP-D3(BJ)": 7.58}], "agreement": {"margin": 0.05, "all methods": {"on_each_member's_sign": {"agree": 3, "disagree": 0}, "on_each_pair's_order": {"agree": 2, "disagree": 0, "too_close_to_tell": 1}}, "PBE0-D3(BJ) against ωB97M-V": {"on_each_member's_sign": {"agree": 3, "disagree": 0}, "on_each_pair's_order": {"agree": 3, "disagree": 0}, "mean_difference": -0.25, "mean_absolute_difference_as_percent_of_the_mean_size": 3.3, "mean_absolute_difference_in_changes_between_members_as_percent_of_their_mean_size": 14.3}, "r²SCAN-D4 against ωB97M-V": {"on_each_member's_sign": {"agree": 3, "disagree": 0}, "on_each_pair's_order": {"agree": 2, "disagree": 0, "too_close_to_tell": 1}, "mean_difference": -0.413, "mean_absolute_difference_as_percent_of_the_mean_size": 5.4, "mean_absolute_difference_in_changes_between_members_as_percent_of_their_mean_size": 38.1}, "B2GP-PLYP-D3(BJ) against ωB97M-V": {"on_each_member's_sign": {"agree": 3, "disagree": 0}, "on_each_pair's_order": {"agree": 3, "disagree": 0}, "mean_difference": -0.18, "mean_absolute_difference_as_percent_of_the_mean_size": 2.4, "mean_absolute_difference_in_changes_between_members_as_percent_of_their_mean_size": 14.3}}}, {"quantity": "the adiabatic ionisation energy, in eV", "methods_and_checks": ["Single points in PySCF, in a triple-zeta basis with diffuse functions (quadruple zeta for CCSD(T)), on ωB97X-D3(BJ) structures, with a shared spin–orbit shift and, unless the value is vertical, zero-point energy. A member may never have been made. Each ion has the lowest form that any start reached. Other isomers weren't searched for, and may lie lower. The check that follows covers only the members that are marked as within it. On 23 measured adiabatic ionisation energies of transition metals' compounds (small oxides, carbonyls, Cp compounds and three monofluorides), ωB97M-V is off by a mean of 0.22 eV (2.9%), which passes the limit of 5% that was set beforehand, as do its trends."], "members": [{"member": "Ti(SiMe3)(OMe)3", "note": "Ti(SiMe3)(OMe)3⁺ has 1 new Si–O contact at a bonding distance (1.71 Å). So this value isn't comparable with an intact ion's.", "ωB97M-V": 5.22, "PBE0-D3(BJ)": 5.42, "r²SCAN-D4": 5.59, "B2GP-PLYP-D3(BJ)": 5.44}, {"member": "Zr(SiMe3)(OMe)3", "ωB97M-V": 6.87, "PBE0-D3(BJ)": 6.65, "r²SCAN-D4": 6.54, "B2GP-PLYP-D3(BJ)": 6.73}, {"member": "Hf(SiMe3)(OMe)3", "ωB97M-V": 7.04, "PBE0-D3(BJ)": 6.82, "r²SCAN-D4": 6.71, "B2GP-PLYP-D3(BJ)": 6.88}], "agreement": {"margin": 0.05, "all methods": {"on_each_member's_sign": {"agree": 3, "disagree": 0}, "on_each_pair's_order": {"agree": 3, "disagree": 0}}, "PBE0-D3(BJ) against ωB97M-V": {"on_each_member's_sign": {"agree": 3, "disagree": 0}, "on_each_pair's_order": {"agree": 3, "disagree": 0}, "mean_difference": -0.08, "mean_absolute_difference_as_percent_of_the_mean_size": 3.3, "mean_absolute_difference_in_changes_between_members_as_percent_of_their_mean_size": 23.1}, "r²SCAN-D4 against ωB97M-V": {"on_each_member's_sign": {"agree": 3, "disagree": 0}, "on_each_pair's_order": {"agree": 3, "disagree": 0}, "mean_difference": -0.0967, "mean_absolute_difference_as_percent_of_the_mean_size": 5.4, "mean_absolute_difference_in_changes_between_members_as_percent_of_their_mean_size": 38.5}, "B2GP-PLYP-D3(BJ) against ωB97M-V": {"on_each_member's_sign": {"agree": 3, "disagree": 0}, "on_each_pair's_order": {"agree": 3, "disagree": 0}, "mean_difference": -0.0267, "mean_absolute_difference_as_percent_of_the_mean_size": 2.7, "mean_absolute_difference_in_changes_between_members_as_percent_of_their_mean_size": 20.9}}}, {"quantity": "the adiabatic electron affinity, in eV", "methods_and_checks": ["Single points in PySCF, in a triple-zeta basis with diffuse functions (quadruple zeta for CCSD(T)), on ωB97X-D3(BJ) structures, with a shared spin–orbit shift and, unless the value is vertical, zero-point energy. A member may never have been made. Each ion has the lowest form that any start reached. Other isomers weren't searched for, and may lie lower. The check that follows covers only the members that are marked as within it. On 36 measured adiabatic electron affinities of transition metals' compounds (mostly oxides and carbonyls, with only two halides), ωB97M-V is off by a mean of 0.20 eV (9.8%), which passes the limit of 12% that was set beforehand, as do its trends."], "members": [{"member": "Ti(SiMe3)(OMe)3", "ωB97M-V": 0.73, "PBE0-D3(BJ)": 0.6, "r²SCAN-D4": 0.42, "B2GP-PLYP-D3(BJ)": 0.37}, {"member": "Zr(SiMe3)(OMe)3", "note": "In ωB97M-V the anion lies above the neutral and a free electron, so it's at best metastable.", "ωB97M-V": -0.05, "PBE0-D3(BJ)": -0.04, "r²SCAN-D4": 0.02, "B2GP-PLYP-D3(BJ)": -0.19}, {"member": "Hf(SiMe3)(OMe)3", "note": "In ωB97M-V the anion lies above the neutral and a free electron, so it's at best metastable.", "ωB97M-V": -0.38, "PBE0-D3(BJ)": -0.33, "r²SCAN-D4": -0.29, "B2GP-PLYP-D3(BJ)": -0.46}], "agreement": {"margin": 0.05, "all methods": {"on_each_member's_sign": {"agree": 2, "disagree": 0, "too_close_to_tell": 1}, "on_each_pair's_order": {"agree": 3, "disagree": 0}}, "PBE0-D3(BJ) against ωB97M-V": {"on_each_member's_sign": {"agree": 2, "disagree": 0, "too_close_to_tell": 1}, "on_each_pair's_order": {"agree": 3, "disagree": 0}, "mean_difference": -0.0233, "mean_absolute_difference_as_percent_of_the_mean_size": 16.4, "mean_absolute_difference_in_changes_between_members_as_percent_of_their_mean_size": 16.2}, "r²SCAN-D4 against ωB97M-V": {"on_each_member's_sign": {"agree": 2, "disagree": 0, "too_close_to_tell": 1}, "on_each_pair's_order": {"agree": 3, "disagree": 0}, "mean_difference": -0.05, "mean_absolute_difference_as_percent_of_the_mean_size": 40.5, "mean_absolute_difference_in_changes_between_members_as_percent_of_their_mean_size": 36.0}, "B2GP-PLYP-D3(BJ) against ωB97M-V": {"on_each_member's_sign": {"agree": 2, "disagree": 0, "too_close_to_tell": 1}, "on_each_pair's_order": {"agree": 3, "disagree": 0}, "mean_difference": -0.193, "mean_absolute_difference_as_percent_of_the_mean_size": 50.0, "mean_absolute_difference_in_changes_between_members_as_percent_of_their_mean_size": 25.2}}}, {"quantity": "the peak of the total cross section for ionisation by electrons, in Å²", "methods_and_checks": ["The binary-encounter-Bethe (BEB) model, on PySCF's Hartree–Fock orbitals with its threshold moved to DFT's ionisation energy, or on G₀W₀'s levels from ωB97X-D3(BJ). Both have core potentials beyond Ne. On 1 measured peak cross section of a transition metal's compound, BEB on Hartree–Fock's levels is off by 0.30 Å² (2.0%), but that is too few to judge."], "members": [{"member": "Ti(SiMe3)(OMe)3", "BEB on Hartree–Fock's levels": 28.3, "BEB on G₀W₀'s levels": 32.8}, {"member": "Zr(SiMe3)(OMe)3", "BEB on Hartree–Fock's levels": 29.5, "BEB on G₀W₀'s levels": 34.1}, {"member": "Hf(SiMe3)(OMe)3", "BEB on Hartree–Fock's levels": 29.2, "BEB on G₀W₀'s levels": 33.7}], "agreement": {"BEB on G₀W₀'s levels against BEB on Hartree–Fock's levels": {"on_each_member's_sign": {"agree": 3, "disagree": 0}, "on_each_pair's_order": {"agree": 3, "disagree": 0}, "mean_difference": 4.53, "mean_absolute_difference_as_percent_of_the_mean_size": 15.6, "mean_absolute_difference_in_changes_between_members_as_percent_of_their_mean_size": 8.3}}}, {"quantity": "the mean static electronic polarisability, in Å³", "methods_and_checks": ["ωB97M-V without its VV10 term, in PySCF, with all electrons in x2c-TZVPPall and diffuse functions. The polarisability is the electronic part alone, from the dipole in small static fields. The check that follows covers only the members that are marked as within it. On 16 measured polarisabilities (of hydrides, halides, three metallocenes and OsO4), ωB97M-V is off by a mean of 0.31 Å³ (3.6%), which passes the limit of 6% that was set beforehand, as do its trends."], "members": [{"member": "Ti(SiMe3)(OMe)3", "ωB97M-V": 24.1}, {"member": "Zr(SiMe3)(OMe)3", "ωB97M-V": 25.3}, {"member": "Hf(SiMe3)(OMe)3", "ωB97M-V": 24.8}]}]}